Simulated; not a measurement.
{"formula": "KAl(SeO4)2", "space_group": "P-3", "property": "spin–orbit splittings at the band edges", "method": {"name": "r²SCAN with spin–orbit coupling", "program": "dft", "known_error": "In our tests on 11 semiconductors with no atom heavier than tellurium, r²SCAN's split-off energies were typically 5% under the measured ones (in Carrier and Wei, arXiv:cond-mat/0403409), while its gaps are usually too narrow, and its spin splittings have had only one test against measurement (Sakano et al., arXiv:1205.3005)."}, "notes": ["The bands, and so the gap, were made self-consistent with spin–orbit coupling, with no atom moved.", "The crystal has an inversion, which with time reversal keeps every level twofold, so no band's spins are split.", "The remaining notes are on the crystal's structure and ground state.", "The gap in r²SCAN is typically 20 to 30% too narrow, by our tests."], "structure": {"cell": {"a": 4.891, "c": 8.192}, "sites": [["K", "1a", 0, 0, 0], ["Al", "1b", 0, 0, 0.5], ["Se", "2d", "1/3", "2/3", 0.2973], ["O", "2d", "1/3", "2/3", 0.1002], ["O", "6g", 0.0381, 0.3271, 0.3621]], "relaxed_in": "r²SCAN", "starting_structure": "a calculated one, made by putting other elements into a structure from the Materials Project or the Crystallography Open Database and relaxing it with the learned potential PET-OMat"}, "values": {"r²SCAN_gap_without_the_coupling_eV": 4.53, "r²SCAN_gap_with_the_coupling_eV": 4.53, "valence_top_at": "A", "conduction_bottom_at": "Γ", "valence_spin_splitting_meV": 0, "valence_spin_splitting_coefficient_α_eV_Å": 0, "conduction_spin_splitting_meV": 0, "conduction_spin_splitting_coefficient_α_eV_Å": 0}, "ground_state": {"method": "r²SCAN", "program": "dft", "energy_above_hull_meV_per_atom": 0, "magnetic_order": "none"}, "notes_on_the_results": {"notes": ["Without the coupling, neither edge is a threefold level that lies clear of the other bands, so no split-off energy is given."]}, "run_times": {"this_property": ["r²SCAN+SOC single point with band energies (12 atoms, 75 k-points, with a search for the band edges over many further k-points): 9 s on 16 vCPUs (Intel Xeon)."]}}